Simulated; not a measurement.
{"formula": "Y2Pd3Ge2", "space_group": "C2/m", "property": "optical response and colour of a metal", "method": {"name": "r²SCAN", "program": "dft", "known_error": "In our tests on 21 metals, its reflectance near 633 nm missed the measured one by 4 percentage points in the median, but by 19 to 28 in copper, TiN and AuAl₂, and in an earlier test by 38 in VN."}, "notes": ["The spectrum is that of independent particles, without local fields or spin–orbit coupling. The free electrons' damping isn't calculated, but taken as 0.1 eV. The transitions between bands are smeared by 0.1 eV, and their lifetimes, which would smooth peaks and dips, are left out.", "A reflectance is a flat surface's at normal incidence, and the colour is that of its mirror reflection in daylight. They and ε are means over polarisations. The film is free-standing and has that mean ε, and the sunlight is AM1.5G. The sphere is far smaller than the wavelength, and a value for a range is a mean over photon energy.", "The lowest plasmon is taken as the first energy at which ε₁ rises through zero with an ε₂ under 2, or under 5 if that zero is sharp. The strongest peak of energy loss can lie far higher. Over 8 eV ε₁ often grazes zero, so the plasmon can be many eV wide, and another zero could have counted. Its energy hasn't been tested against measurement."], "values": {"unscreened_plasma_energy_of_free_electrons_eV": 3.52, "least_unscreened_plasma_energy_over_polarisations_eV": 2.28, "polarisation_of_plasmon_and_onset": "in the direction in which the crystal conducts best", "lowest_plasmon_eV": 14.86, "interband_onset_eV": null, "reflectance_percent": {"450 nm": 47, "550 nm": 46, "633 nm": 51, "650 nm": 52}, "permittivity_at_633_nm": {"ε1": -0.87, "ε2": 16}, "interband_ε2": {"0.5 eV": 38, "0.75 eV": 42, "1 eV": 33, "1.25 eV": 22, "1.5 eV": 21, "2 eV": 15, "3 eV": 13, "5 eV": 7.3}, "plasmonic_quality_−ε1/ε2_at_633_nm": 0.06, "colour_CIELAB": {"L*": 74, "a*": 3, "b*": 0, "C*": 3}, "sunlight_absorbed_by_an_opaque_piece_percent": 46, "daylight_through_a_10_nm_film_percent": 30, "width_of_hyperbolic_range_eV": 0.0, "absorption_of_a_small_sphere_in_water_um2_per_um3": {"400 to 700 nm": 16, "700 to 1350 nm": 5.9}, "mean_interband_ε2_from_800_to_2500_nm": 31}, "structure": {"cell": {"a": 10.266, "b": 3.979, "c": 6.972, "beta": 113.12}, "sites": [["Y", "4i", 0.3707, 0, 0.2369], ["Pd", "2a", 0, 0, 0], ["Pd", "4i", 0.1233, 0, 0.4349], ["Ge", "4i", 0.3445, 0, 0.7833]], "relaxed_in": "r²SCAN", "starting_structure": "a calculated one from the Alexandria database"}, "ground_state": {"method": "r²SCAN", "program": "dft", "energy_above_hull_meV_per_atom": 67, "magnetic_order": "none"}, "notes_on_the_results": {"notes": ["The free electrons' plasma energy is 3.52 eV (4.7 along b, 3.2 at 43° from a and 2.3 at 20° from c). The plasmon is given for light polarised in the direction in which the crystal conducts best. That polarisation's ε₁ first rises through zero at 2.23 eV, but with an ε₂ of 15 that is too damped to count as a plasmon. The lowest zero that is sharp, or has little loss, is the plasmon at 14.86 eV.", "Up to 8 eV, the mean ε₂ of the transitions between bands has a local peak of 43 at 0.7 eV. For light polarised in the direction in which the crystal conducts best, the ε₂ of the transitions between bands is already over 1 at 0.3 eV, the lowest energy that is looked at, so no onset is given. A clear window, in which it stays under 1 just above the plasmon, is looked for only where the plasmon lies under 5 eV.", "At 633 nm, by axis, ε is −4.5 + 16i along b, −3.4 + 18i at 50° from c and 5.2 + 13i at 27° from a. Depending on the polarisation, the reflectance runs from 41 to 56%, a contrast of 15 points.", "The absorption of a small sphere of it in water has no strong, clear peak between 0.5 and 5 eV, but rises to 59 μm² per μm³ by 5 eV. The sphere's plasmon needs ε₁ near −3.5 and a small ε₂.", "From 4.32 eV to 7.01 eV, ε₁ is negative for one polarisation and positive for another, and that is the widest of several such stretches. But to count as hyperbolic it has to be larger in size than ε₂ in both, and no such range is 0.05 eV wide. Within that stretch it comes nearest at 5.92 eV, where ε is −1.2 + 6.2i along b and 1.4 + 6.4i at 27° from c."]}, "run_times": {"this_property": ["r²SCAN single point with independent-particle optics (7 atoms, 480 k-points, 240-point k-mesh for the optics, 117 bands, k·p interpolation between the k-points): 92 s on 4 vCPUs (Intel Xeon)."]}}